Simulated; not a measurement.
{"film": "amorphous In–Ga–Zn oxide (In:Ga:Zn = 1:4:1)", "defect": "an oxygen vacancy", "method": "Plane-wave PAW DFT in VASP 6.6.1, with the potentials In_d, Ga_d_GW, Zn, O and H, at 450 eV, in a periodic amorphous cell of about 72 metal atoms, made self-consistent at the one k-point (¼, ¼, ¼). Each run begins with a rough one in PBEsol, which in a charged cell gives a BRMIX warning, as it starts from neutral atoms. Every run is a single point at a structure that r²SCAN relaxed in our DFT code, in a cell that a learned potential had quenched. A defect's structure is a minimum from a search about one site. It needn't be the lowest there, nor its charge the stable one. The cell has one defect for about 100 O, and a uniform background cancels any charge. Its O are matched to the perfect film's by the least movement, which also names any vacant site, and a distance from the defect is from the nearest of that site and its H. r²SCAN and LAK are meta-GGAs, and HSE06 is a screened hybrid. A shift is a core electron's binding energy, as XPS sees it, less its element's mean in the perfect cell. An initial-state shift has no hole, and is that of the depth of r²SCAN's 1s level, for the metals too. A shift with the hole comes from the cost in total energy of taking an electron from one atom's O 1s, In 3d, Ga 2p or Zn 2p shell and out of the cell, while the valence electrons relax, without spin, and the atoms and the other core electrons are held. That cost less the 1s level's depth is set against its mean over eight O, or two atoms of that metal, drawn at random from the perfect cell, and the difference is added to the initial-state shift. A defect's cell is aligned with the perfect one on the levels of the half of the atoms that lie furthest from the defect. The atoms described are any hydroxyl's O, the nearest metal to any H on metal and, where electrons are trapped, the nearby metal or pair of metals whose spheres gain most s electrons in r²SCAN. Beside an H, those must also match the metals that hold the electrons in our DFT code. If that leaves no O or no metal, the most changed one is added, which is that within 4 Å whose 1s level the defect moves most, up or down. In, Ga and Zn count as bonded to O within 2.65, 2.35 and 2.5 Å, and to H within 2.45, 2.2 and 2.25, and H to O within 1.3.", "film's_making": "The film is modelled by 8 cubic, periodic and stoichiometric cells of 174 atoms, with no surface and no hydrogen of their own. A learned potential cooled each from a melt, at 10 K/ps from 1,900 to 700 K, at no pressure. r²SCAN relaxed the cells to zero pressure, though a cube keeps a shear stress of about 1 GPa, and aged them: it put a vacancy (neutral, and +2) or a proton at each O, or a hydride beside each metal atom, relaxed, undid that and relaxed again, and kept any form that was over 0.04 eV lower with no O–O or metal–metal bond. A wider search can still find lower ones. A sputtered or ALD film isn't made so, and its structure may differ.", "known_errors": "An initial-state shift can have the wrong sign beside a defect: in our first 450 or so defects, r²SCAN's hole added 0.4 to 1.0 eV at a hydroxyl, and took 0.3 to 1.0 eV from a metal with trapped electrons, 0.2 ± 0.1 from a hydride's metal and 0.1 ± 0.2 from an O beside a vacancy. Beside a charged defect that was alone, with no free carriers, the shifts would be roughly 0.2 eV higher for each positive charge and lower for each negative one, which can be 100% of them, and that isn't added. The few drawn atoms leave the zero of the shifts with a hole unsure by about 0.04 eV, or 8% of a shift of 0.5 eV. In five defects' cells, a cutoff of 600 eV or four k-points moved r²SCAN's shifts by at most 0.01 eV, or 2% of their mean size. Between gases, such shifts were within about 5% of those of PySCF with all electrons, though each metal had only two or three gases. No larger cell was tried, and no second code has repeated a film.", "lab_check": "Against hydroxyls' measured O 1s shifts in eight crystalline hydroxides and oxyhydroxides, r²SCAN's were 14% (0.16 eV) off on average, mostly too small, which passes our bar of 25%. LAK's and HSE06's were 12% off. In amorphous InGaZnO₄, ZnGa₂O₄ and ZnAl₂O₄, seven separations of O 1s from a metal's line, less the same in that metal's own oxide, were 92% (0.23 eV) off in r²SCAN, which misses that bar, though the sources themselves scatter by 0.1 to 0.3 eV. The shifts of metal–metal bonds in GaSe and InSe had the right sign and were 33% too small, but are too few for a test. No shift at a vacancy or a hydride was checked.", "series": "XPS shifts: oxygen vacancies in amorphous In–Ga–Zn oxide (In:Ga:Zn = 1:4:1)", "cell": {"name": "cell 2, site 131", "atoms_with_no_defect": "In12 Ga48 Zn12 O102", "side_Å": 12.82, "film's_density_g/cm³": 5.53}, "charge": "+2", "metals_about_the_vacant_site_in_the_perfect_film": "Ga3", "atoms_within_4_Å_of_the_defect_or_described_below,_by_their_numbers_in_this_cell,_xyz_in_Å": "the vacant site: 0.00 0.00 0.00; Ga 21: 0.49 1.73 -0.29; O 85: 1.05 0.76 1.42; O 90: -0.86 1.04 -1.42; O 158: 1.59 0.32 -1.30; Ga 50: 0.07 -0.58 -2.04; Ga 48: -1.76 -1.35 0.53; O 82: -1.33 -1.68 -1.23; O 81: -0.69 -2.10 1.78; In 0: 0.98 -1.13 2.41; O 77: 2.29 -1.65 0.82; O 95: -2.67 0.14 1.32; O 148: -0.35 2.86 0.94; Ga 17: 3.24 -0.37 -0.19; O 110: 1.00 -2.20 -2.28; Ga 29: 0.84 2.24 2.53; O 161: 1.56 2.99 -1.23; Ga 43: -2.36 1.63 -2.32; Ga 37: -2.38 1.44 2.61; Ga 42: 2.62 1.79 -2.17; O 135: -0.10 -0.38 -3.95", "about_this_form": ["The film doesn't go back once this defect is undone, so its changes include a lasting rearrangement."], "atoms": [{"line": "O 1s of atom 85", "is": "the most changed O within 4 Å", "neighbours_(and_how_many_O_each_metal_has)": "Ga at 1.86 Å (5 O), Ga at 2.05 Å (5 O), In at 2.13 Å (5 O)", "from_the_defect_Å": 1.92, "in_the_perfect_film": "Ga at 1.80 Å (4 O), In at 2.03 Å (5 O)", "moved_from_there_Å": 1.35, "initial-state_shift_in_r²SCAN_eV": 0.07, "of_which_the_change_from_the_perfect_film_eV": 0.82, "shift_with_the_hole_eV": {"r²SCAN": -0.14, "LAK": -0.13, "HSE06": -0.14}}, {"line": "Ga 2p of atom 50", "is": "the most changed metal within 4 Å", "neighbours": "O at 1.88, 1.92, 1.93, 1.95 and 1.97 Å; nearest metal Ga at 2.93 Å", "from_the_defect_Å": 2.12, "in_the_perfect_film": "O at 1.92, 1.93, 1.96, 2.01, 2.03 and 2.05 Å; nearest metal Ga at 2.80 Å", "moved_from_there_Å": 0.15, "initial-state_shift_in_r²SCAN_eV": 0.09, "of_which_the_change_from_the_perfect_film_eV": 0.67, "shift_with_the_hole_eV": {"r²SCAN": 0.1, "LAK": 0.13, "HSE06": 0.1}}], "other_atoms_within_4_Å": {"columns": "the atom (and its neighbours), its distance from the defect in Å, its initial-state shift in r²SCAN, and the change in that from the perfect film, in eV", "rows": ["Ga 21 (5 O, was 4 O) 1.83 0.14 0.18", "O 90 (Ga3) 1.96 0.27 0.57", "O 158 (Ga4, was Ga3) 2.08 0.23 0.78", "Ga 48 (4 O, was 5 O) 2.28 0.22 0.56", "O 82 (InGa2Zn) 2.47 0.64 0.59", "O 81 (In2Ga) 2.84 -0.31 0.21", "In 0 (5 O) 2.84 0.28 0.58", "O 77 (InGa2) 2.94 -0.06 0.14", "O 95 (Ga3) 2.98 0.72 0.56", "O 148 (Ga3) 3.03 -0.15 -0.56", "Ga 17 (5 O, was 4 O) 3.27 -0.35 0.04", "O 110 (InGa2) 3.32 -0.41 0.29", "Ga 29 (5 O, was 4 O) 3.49 -0.12 0.16", "O 161 (InGa2) 3.59 -0.15 -0.42", "Ga 43 (4 O) 3.69 0.03 0.16", "Ga 37 (4 O, was 5 O) 3.82 0.38 0.19", "Ga 42 (5 O, was 4 O) 3.84 0.18 0.16", "O 135 (Ga3) 3.97 0.53 0.81"]}, "initial-state_shifts_in_r²SCAN_of_the_cell's_101_O": {"mean_change_from_the_perfect_film_of_the_11_within_4_Å_eV": 0.34, "greatest_eV": {"here": 0.8, "at_the_same_sites_in_the_perfect_film": 1.29}, "number_over_+0.8_eV": {"here": 1, "at_the_same_sites_in_the_perfect_film": 1}}, "rough_addition_to_the_shifts_beside_the_defect_if_it_were_alone,_with_no_background_or_free_carriers,_as_a_point_charge_in_the_film's_calculated_static_permittivity_eV": 0.44, "mean_seconds_for_one_hole_on_16_vCPUs,_with_the_last_two_starting_from_r²SCAN's_orbitals": {"the start in PBEsol": 284, "r²SCAN": 437, "LAK": 382, "HSE06": 2786}, "run_times": ["r²SCAN ground state, with core levels and field gradients, in VASP, 2 runs (173 to 174 atoms): 726 to 900 s each on 16 vCPUs (AMD EPYC).", "single points with a core hole in r²SCAN, then LAK, then HSE06, in VASP, 2 runs (173 atoms): 3,389 to 4,392 s each on 16 vCPUs (AMD EPYC, Intel Xeon).", "LAK ground state, with core levels and field gradients, in VASP (173 atoms): 810 s on 16 vCPUs (AMD EPYC).", "HSE06 ground state, with core levels and field gradients, in VASP (173 atoms): 6,882 s on 16 vCPUs (AMD EPYC)."]}